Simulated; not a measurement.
{"what": "the F 1s, Hf 4f and O 1s XPS lines at a defect", "defect": "a vacancy of O", "passivant": "2 F", "place": "1.4 Å into the amorphous InGa₃Zn₂O₈ from interface 1, amorphous InGa₃Zn₂O₈ under amorphous HfO₂", "stack": "amorphous HfO₂ on amorphous InGa₃Zn₂O₈", "series": ["XPS lines: 2 F at the O vacancy of amorphous InGa₃Zn₂O₈ in a stack of amorphous HfO₂ on amorphous InGa₃Zn₂O₈, by its depth at interface 1, amorphous InGa₃Zn₂O₈ under amorphous HfO₂"], "model": "The clean cell has 260 atoms and is 11.0 × 11.0 Å in the plane. It repeats 14 Å of amorphous InGa₃Zn₂O₈ and 12 Å of amorphous HfO₂, with no vacuum. The periodic stack has 14 Å of amorphous InGa₃Zn₂O₈ and 12 Å of amorphous HfO₂, with two abrupt interfaces and no hydrogen. Both glasses were melted and quenched together, with walls to keep their cations from mixing, on the learned potential NEP89, and then annealed on the learned potential PET-MAD, while a restraint kept the layers from polarising along the normal. This one was chosen from 8 that r²SCAN relaxed, by their energies, gaps, built-in fields and odd coordinations. It was quenched as InGaZnO₄, and Ga then replaced half of the In, evenly in depth and on the sites with fewer neighbours. r²SCAN aged it by keeping whichever of 601 local disturbances lowered it, and relaxed its atoms and its period at a fixed area. The glass rearranged on that replacement, with atoms moving by up to 2.3 Å, so a site may have other neighbours than in the InGaZnO₄ stack. It is one model of many possible local structures.", "method": "XPS binding energies by ΔSCF in VASP 6.6.1, with plane waves to 420 eV and PAW potentials, in the screened hybrid HSE06, the meta-GGA r²SCAN and the GGA PBEsol, each self-consistent. A binding energy is the total energy with one core electron taken from one atom, less the ground state's, with the atoms held. The valence electrons relax about the hole. The hole is spherical and has no spin, and the other core electrons are frozen, so there are no multiplets, spin–orbit splittings, satellites or widths. The structures were relaxed beforehand in our DFT code's HSE06. The runs have the one k-point (¼, ¼, ¼). The electron leaves the cell, and the hole's periodic images are removed by this study's own solution of Komsa and Pasquarello's model, with the layers' calculated optical permittivities. That leaves a lone hole at its nearest interface, with the thick layer on each side going on for ever, and with any layer of under 8.5 Å between them as it is. No layer has free carriers. The defect has the lowest form that a search found near its site, from starts that were built by rule or proposed by learned potentials. It's named as it was built, and its bonds show what it became. Only a few of the added and near atoms have a hole. Most near ones were picked for a bond to an added atom or for the largest change of their potential in our DFT code, so they aren't typical. Each charge has the spin that a search for lower electronic states found in our DFT code, and keeps it with the hole. Of the charges that stayed at the defect, those given are up to three that HSE06 has lowest as the Fermi level crosses the upper half of the gap of amorphous InGa₃Zn₂O₈, with the one at its top, and the neutral one of a bare O vacancy. None under −4 was tried, and those over +4 only for some impurities and added protons. The defect's own images are removed by that model too, with static permittivities, and its cell is lined up with the clean stack at the far atoms. The PAW files are F, Ga_d, Hf_sv_GW, In_d, O and Zn. VASP's warning from BRMIX comes once, as a charged cell's run starts from neutral atoms' densities, and is harmless there. Where mixing didn't settle, a run went on by direct minimisation, and any error from FEXCP is that first try's.", "known_errors": "Against measurements, this study's HSE06 values (r²SCAN's at metals) were off on average by 0.32 eV (28.4%) in 55 shifts of atoms at interfaces or defects (with the right sign in 50 of the 51 of 0.3 eV or more), 0.33 eV (12.1%) in 16 shifts between layers (with the right sign in 16 of the 16 of 0.3 eV or more) and 0.42 eV (42% of a typical shift of 1 eV) in 38 lines counted from another element's or from a metal's Fermi level. Our marks are 25% with nine right signs in ten for each of the first two groups, and 0.5 eV for the third. By those, the first misses. Without GeO₂'s values, whose miss led us to change Ge's PAW file, the first group was 0.29 eV (26.6%) off, and the first misses. 49 more measured values have no calculated one. A measured peak's assignment to a bonding is itself often inferred, and some were measured on another shell, as Ga's and Ge's 3d. Of the shifts in the first two groups, O's 12 were 0.50 eV (32.1%) off. As a test of the frozen core, HSE06's shifts between gas molecules were set against all-electron ΔSCF in PySCF: F 1s was, on average over 9 shifts, 0.05 eV (3%) off, mostly too large; Hf 4f was, on average over 3 shifts, 0.29 eV (21%) too large; O 1s was, on average over 15 shifts, 0.02 eV (1%) off. In r²SCAN, a cell of twice the area moved six shifts in three clean stacks by up to 0.04 eV (4% of a shift of 1 eV), and a 4 × 4 mesh of k-points by up to 0.01. A shift between two layers includes this model's interface dipole. Its error can only be judged from the band offsets, which have the functional's own error too. Over this study's defects the size checks average 0.02, 0.03 and 0.07 eV at charges 0, ±1 and ±2 (about 9, 3 and 6% of the initial-state changes), though far-reaching forms have none. At ±3 and ±4, where few have one, the correction for the defect's images averages 0.4 eV (25%). No higher charge has one, so those are the least sure. ", "notes": ["With the defect in charge 0, 6 bonds beyond the defect's own atoms have formed or broken, so the changes include a rearrangement of the stack."], "conventions": "A shift is positive where the binding energy is higher, and counts from a layer's mean line in the clean stack: Hf 4f and O 1s from that of the amorphous HfO₂ and O 1s from that of the amorphous InGa₃Zn₂O₈. A mean line is that of the layer's regular inner atoms, with their mean initial state and the mean screening of up to three of them. A shift's initial-state part is that of the core's Kohn–Sham level in the ground state, and its final-state part is the rest, which comes from how the hole is screened. Where both layers have an element, each atom's shift counts from the layer in which it lies. No shift between the two layers is given, since this model's interface dipole is probably far from a real stack's. Each binding energy is calculated as a difference from the same line in a gas, and put on an absolute scale by the measured F 1s at 694.23 eV in HF (as given in Huang, J. Chem. Theory Comput., 20, 7990, 2024) and O 1s at 539.9 eV in H₂O (as given in Huang, J. Chem. Theory Comput., 20, 7990, 2024). A shift uses no measured value. The valence edge of amorphous InGa₃Zn₂O₈ is its bulk's, at the layer's middle in the clean stack, in each functional's own bands, and a crystal's includes spin–orbit coupling. Its distance from this cell's last filled level is our DFT code's, with r²SCAN's for PBEsol. A measurement from the Fermi level is higher by that level's height over the edge. An IAO charge is an atom's charge in our DFT code's intrinsic atomic orbitals, in HSE06, without the hole. Atoms keep their numbers in the clean stack. A depth counts from the plane that divides two layers, which an interface's own atoms can lie on either side of. Interface 1 is amorphous InGa₃Zn₂O₈ under amorphous HfO₂. Interface 2 is amorphous InGa₃Zn₂O₈ over amorphous HfO₂. Added atoms follow the last. A change is an atom's binding energy with the defect, less its own in the clean stack. Places in Å count from the defect's centre, with z across the layers.", "mean_lines_of_the_clean_stack": [{"line": "O 1s", "layer": "amorphous InGa₃Zn₂O₈", "inner_atoms": 45, "of_which_a_hole_counts_in_the_mean": 3, "shift_eV": "the zero", "O 1s binding energy from the valence edge of amorphous InGa₃Zn₂O₈, eV": {"HSE06": 528.02, "r²SCAN": 528.84, "PBEsol": 529.15}, "standard_deviation_of_their_initial_state_shifts_in_PBEsol_eV": 0.37, "slope_of_the_layer's_initial_state_shifts_along_z_in_PBEsol_eV_per_nm": 0.4, "part of the line that is screening by the other layers, in the continuum model, eV": -0.01}, {"line": "Hf 4f", "layer": "amorphous HfO₂", "inner_atoms": 20, "of_which_a_hole_counts_in_the_mean": 3, "shift_eV": "the zero", "Hf 4f binding energy on a scale that puts the mean O 1s line of the amorphous HfO₂ at 531 eV, less that of gaseous HfF₄ from the vacuum, eV": {"HSE06": -7.89, "r²SCAN": -7.83, "PBEsol": -7.97}, "standard_deviation_of_their_initial_state_shifts_in_PBEsol_eV": 0.17, "slope_of_the_layer's_initial_state_shifts_along_z_in_PBEsol_eV_per_nm": 0.06, "part of the line that is screening by the other layers, in the continuum model, eV": 0.01}, {"line": "O 1s", "layer": "amorphous HfO₂", "inner_atoms": 43, "of_which_a_hole_counts_in_the_mean": 3, "shift_eV": "the zero", "standard_deviation_of_their_initial_state_shifts_in_PBEsol_eV": 0.21, "slope_of_the_layer's_initial_state_shifts_along_z_in_PBEsol_eV_per_nm": 0.06, "part of the line that is screening by the other layers, in the continuum model, eV": 0.01}], "the_same_atoms_in_the_clean_stack": [{"atom": "Hf161", "place": "0.4 Å into the amorphous HfO₂ from interface 1", "bonds_angstrom": {"O72": 1.984, "O137": 2.109, "O229": 2.114, "O210": 2.173, "O213": 2.204, "O114": 2.266}, "iao_charge": 1.66, "Hf 4f shift, eV": {"HSE06": 0.69, "r²SCAN": 0.63, "PBEsol": 0.58}, "parts_of_PBEsol's_shift_eV": {"initial_state": 0.61, "final_state": -0.03}}, {"atom": "O72", "place": "1.1 Å into the amorphous HfO₂ from interface 1", "bonds_angstrom": {"Zn60": 1.947, "Hf161": 1.984, "Hf170": 2.071}, "bond_angles_degrees": [98, 106, 116], "iao_charge": -0.88, "O 1s shift, eV": {"HSE06": 0.5, "r²SCAN": 0.48, "PBEsol": 0.44}, "parts_of_PBEsol's_shift_eV": {"initial_state": 0.45, "final_state": -0.01}}], "with_the_defect": [{"charge": "0", "net_spin_moment_mu_B": 0, "Fermi levels at which our DFT code's HSE06 has it lowest of the charges that stayed at the defect, in eV over the valence edge of amorphous InGa₃Zn₂O₈ where that layer comes nearest, in a gap of 2.86 eV": [0.0, 2.86], "place": "1.4 Å into the amorphous InGa₃Zn₂O₈ from interface 1", "new_bonds_angstrom": {"Ga21–F261": 2.03, "Ga33–F261": 1.84, "O64–Hf173": 2.14, "O89–Hf174": 2.42, "O136–Hf147": 2.7, "Hf161–F262": 1.95}, "broken_bonds_angstrom": {"O64–Hf180": 2.96, "O89–Hf173": 2.92, "O109–Hf147": 3.18}, "atoms_with_a_hole": [{"atom": "F261", "which": "added", "place": "1.7 Å into the amorphous InGa₃Zn₂O₈ from interface 1", "bonds_angstrom": {"Ga33": 1.842, "Ga21": 2.033}, "bond_angles_degrees": [136], "iao_charge": -0.48, "F 1s binding energy from the valence edge of amorphous InGa₃Zn₂O₈, eV": {"HSE06": 682.76, "r²SCAN": 683.64, "PBEsol": 683.74}}, {"atom": "F262", "which": "added", "place": "1.0 Å into the amorphous InGa₃Zn₂O₈ from interface 1", "bonds_angstrom": {"Hf161": 1.946}, "iao_charge": -0.51, "F 1s binding energy from the valence edge of amorphous InGa₃Zn₂O₈, eV": {"HSE06": 681.13, "r²SCAN": 682.03, "PBEsol": 682.21}}, {"atom": "Hf161", "which": "bonded to the added F", "place": "0.6 Å into the amorphous HfO₂ from interface 1", "bonds_angstrom": {"F262": 1.946, "O72": 1.983, "O210": 2.078, "O137": 2.115, "O229": 2.135, "O114": 2.404}, "iao_charge": 1.65, "Hf 4f shift, eV": {"HSE06": 0.31, "r²SCAN": 0.27, "PBEsol": 0.24}, "parts_of_PBEsol's_shift_eV": {"initial_state": 0.11, "final_state": 0.13}, "change_eV": {"HSE06": -0.38, "r²SCAN": -0.35, "PBEsol": -0.34}, "parts_of_PBEsol's_change_eV": {"initial_state": -0.5, "final_state": 0.16}}, {"atom": "O72", "which": "2.8 Å from the defect's centre", "place": "1.0 Å into the amorphous HfO₂ from interface 1", "bonds_angstrom": {"Zn60": 1.976, "Hf161": 1.983, "Hf170": 2.085}, "bond_angles_degrees": [96, 106, 125], "iao_charge": -0.9, "O 1s shift, eV": {"HSE06": 0.01, "r²SCAN": 0.0, "PBEsol": -0.01}, "parts_of_PBEsol's_shift_eV": {"initial_state": -0.03, "final_state": 0.02}, "change_eV": {"HSE06": -0.49, "r²SCAN": -0.48, "PBEsol": -0.45}, "parts_of_PBEsol's_change_eV": {"initial_state": -0.48, "final_state": 0.03}}], "near_atoms_angstrom": {"F261": [0.88, -0.49, -0.34], "F262": [-1.22, 0.81, 0.39], "Ga33": [1.05, 1.05, -1.34], "Hf161": [-0.12, 1.0, 1.98], "O114": [1.18, 2.02, 0.23], "Ga21": [0.73, -2.48, -0.73], "O72": [1.43, -0.17, 2.39], "O85": [0.3, -2.68, 1.01], "O209": [-0.25, 2.03, -2.12], "O251": [-0.86, -2.22, -1.77], "Zn60": [2.94, -0.54, 1.16], "Ga19": [-2.47, -1.21, -1.66], "O229": [-1.24, -0.45, 3.06], "O104": [-2.77, 0.57, -1.81], "O76": [-2.9, -1.71, 0.04], "O197": [1.66, -1.9, -2.27], "Zn51": [-0.05, 3.41, -0.51], "O79": [2.62, 0.93, -2.28], "O210": [-1.69, 1.97, 2.92], "O82": [3.73, -1.4, -0.45], "O257": [-1.22, 3.84, 0.91]}, "PBEsol's initial-state changes of the near atoms' lines, with no hole, eV": {"Ga33 2p": 0.22, "Hf161 4f": -0.5, "O114 1s": 0.2, "Ga21 2p": 0.14, "O72 1s": -0.48, "O85 1s": 0.14, "O209 1s": 0.18, "O251 1s": 0.05, "Zn60 2p": -0.31, "Ga19 2p": 0.01, "O229 1s": 0.1, "O104 1s": -0.2, "O76 1s": 0.1, "O197 1s": -0.07, "Zn51 2p": 0.19, "O79 1s": 0.04, "O210 1s": -0.17, "O82 1s": -0.15, "O257 1s": 0.03}}], "agreement_of_the_functionals_on_the_changes": {"margin": 0.1, "all methods": {"on_each_atom's_sign": {"agree": 2, "disagree": 0}, "on_each_pair's_order": {"agree": 1, "disagree": 0}}, "r²SCAN against HSE06": {"on_each_atom's_sign": {"agree": 2, "disagree": 0}, "on_each_pair's_order": {"agree": 1, "disagree": 0}, "mean_difference": 0.02, "mean_absolute_difference_as_percent_of_the_mean_size": 4.6, "mean_absolute_difference_in_changes_between_atoms_as_percent_of_their_mean_size": 18.2}, "PBEsol against HSE06": {"on_each_atom's_sign": {"agree": 2, "disagree": 0}, "on_each_pair's_order": {"agree": 1, "disagree": 0}, "mean_difference": 0.04, "mean_absolute_difference_as_percent_of_the_mean_size": 9.2, "mean_absolute_difference_in_changes_between_atoms_as_percent_of_their_mean_size": 0.0}}, "median minutes for one hole on 32 CPUs, with each functional starting from the last one's orbitals": {"PBEsol": 8.8, "r²SCAN": 8.3, "HSE06": 99.6}, "run_times": ["single points of the ground state in VASP, in PBEsol, then r²SCAN, then HSE06, 2 runs (260 to 261 atoms): 6,144 to 9,254 s each on 32 vCPUs (AMD EPYC).", "single points with a core hole in VASP, in PBEsol, then r²SCAN, then HSE06, 15 runs (260 to 261 atoms): 4,305 to 10,675 s each on 32 vCPUs (AMD EPYC, Intel Xeon)."]}